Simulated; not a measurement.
{"film": "amorphous In–Ga–Zn oxide (In:Ga:Zn = 2:1:2)", "defect": "a doubly ionised oxygen vacancy", "series": "Oxygen vacancies in whole cells of amorphous In–Ga–Zn oxides, from film to film", "method": "Plane-wave PAW DFT in our DFT code, at the one k-point (¼, ¼, ¼) and at the film's own fixed lattice. r²SCAN found the structures, with the middle of a smooth cutoff at 330 eV in the searches and then at 540 eV. HSE06, DD-PBE0 and HISS are single points at those structures, at 510 eV. DD-PBE0 has 1/ε∞ = 0.265 of exact exchange, by the film's calculated ε∞, and HISS is a double range-separated hybrid. An even number of electrons was relaxed without spin, and then tested for a lower magnetic state in r²SCAN, but not in the hybrids. \"HSE06, relaxed\" has each structure converged again in HSE06. The search alone was at the k-point (½, ½, ½). A site is named by the metals about its O in the perfect film. A vacancy's site is the O's place that is left over when all O are matched to those by the least movement. The vacancy was relaxed at every O, and again with each near O halfway into it. Further starts came from a learned potential, which relaxed nine hard shakes at every O, and annealed the 16 lowest sites for 16 ps at up to 900 K. The neutral vacancy was relaxed at every O and about the lowest ionised forms, with metals drawn together, but had no anneal of its own, which may raise the level. A neutral form counts only if it keeps its electrons, though one that gives them to the conduction band may lie lower. A minimum or a hop wasn't kept if its atoms that move over 0.5 Å (16 or more, for a neutral form) form a chain across the cell, and so join their own images. A glass can relax for good when it's disturbed. So at low or limiting minima the defect was undone and the film relaxed, and any gain of over 0.05 eV was added back there, and at each minimum that is nearer to that film than to the first. That test can miss a gain, so a low site may still owe some of its depth to one. It can also find a gain that a form hadn't taken, which puts that form too high. A vacancy's O was put back in its own place and in other holes, 24 of them for the lowest sites. A minimum's chain across the cell was counted from the first film. But once the search had ended, up to two refused minima of charge +2 were tested further, if they lay over 0.05 eV under the lowest and had no chain as counted from a film that had relaxed for good. Each was kept if it stayed that low after more tests for a gain, and also after allowing for its change against plain vacancies in a cell four times as large. A gain that those tests found was also added back at any kept minimum that is nearer to its film than to every earlier one. The table's energies are r²SCAN single points at 540 eV on the search's structures. An O's lowest minimum may also be one that the search for hops came upon, and the low sites were searched hardest. The cell's lowest were relaxed again at 540 eV. A linear fit of ours, of the hybrids' energies to interatomic distances, then picked any further minima of charge +2 that a hybrid might put under the lowest, and up to three of those were converged too. One was passed over if it lay in another relaxed film, or if its own or a neighbour's undoing showed a gain in r²SCAN, or by that fit one of over half its depth in a hybrid. No value is the fit's. A formation energy has the Fermi level at the same method's conduction edge, with the atoms at rest, counts O from ½O₂ and H from ½H₂, and has Kumagai and Oba's correction for a charge's images, as the mean over the cell's converged structures at that charge. The level is the Fermi level at which the lowest forms that were found at the two charges tie, wherever they lie in the cell. It's counted from that edge, so one in the gap is negative. Lengths, charges and harmonic wavenumbers are r²SCAN's. In, Ga and Zn count as bonded to O within 2.65, 2.35 and 2.5 Å, and to H within 2.45, 2.2 and 2.25. A bond to O is broken or made if it passes that by 0.15 Å on both sides.", "film's_making": "The film is modelled by 7 cubic, periodic and stoichiometric cells of 161 atoms, with no surface and no hydrogen of their own. A learned potential cooled each from a melt, at 10 K/ps from 1,900 to 700 K, at no pressure. 1 more of this film's cells was dropped for beginning to crystallise. r²SCAN relaxed the cells to zero pressure, though a cube keeps a shear stress of about 1 GPa, and aged them: it put a vacancy (neutral, and +2) or a proton at each O, or a hydride beside each metal atom, relaxed, undid that and relaxed again, and kept any form that was over 0.04 eV lower with no O–O or metal–metal bond. A wider search can still find lower ones. A sputtered or ALD film isn't made so, and its structure may differ.", "known_errors": "In six cells of different compositions, r²SCAN's search for the ionised vacancy went on with more starts at every O, about 65% more hops and a longer anneal at 1,000 K, which lowered the lowest site in two, by 0.05 and 0.15 eV (2 and 10% of the long-range barrier). None of those cells was of lowered density. A minimum that is nearer to several relaxed films than to the first takes the greatest of their gains, which may be too much. At the search's own sites every method takes r²SCAN's gain, which the lowest has in about a third of the cells. Some of a site's depth in a hybrid may be a gain of the film's that r²SCAN lacks. The remaining tests were of defects at single sites in such films. Forms in five compositions were relaxed again in cells eight times as large, in r²SCAN at the lower cutoff and with no new search. Some bare vacancies then gave their electrons to the band, and fell by 0.4 to 1.5 eV (30% of r²SCAN's gap or more), so the small cell can hold forms that a film wouldn't. They were all three neutral ones whose filled level lay within 0.3 eV of the conduction edge, three of 13 from there to 0.7, and seven of nine at +1 within 0.6, but none of 13 deeper forms. With electrons kept at the defect, 39 levels moved by 0.05 eV (root mean square; 4% of that gap), and 81 formation energies by 0.06, but 20 others, in which more than five atoms move over 0.5 Å, by 0.18 (15%). At the same structures, 16 r²SCAN levels differed in VASP by 0.04 eV, and 40 formation energies by 0.07 (root mean squares; 3 and 5% of the gap). From each method's conduction edge, 29 levels lay on average 0.57 eV higher in r²SCAN than in the RPA with G₀W₀'s edge, and 0.40 higher in HSE06 (19 and 14% of G₀W₀'s gap). DD-PBE0's and HISS's differed from the RPA's by 2 and 5% of it (root mean squares), though their gaps are 17% wider.", "lab_check": "We found no measured thermodynamic level or formation energy of this defect in an amorphous film, so those and their trends with composition are unchecked. In crystalline ZnO, each method makes the vacancy deep, with no stable +1 charge, as is observed. Its filled level's depth there was 32% (1.0 eV) less than its absorption peak's energy in HSE06, which misses our bar of 0.8 eV, and 9 to 11% less in DD-PBE0 and HISS. With no bar set, 53 neutral vacancies' filled levels in amorphous InGaZnO₄ were compared with the mean optical depths of states in two sorts of transistor, which were put down to vacancies only by comparison with DFT. On average HSE06's were 17 and 31% too shallow, DD-PBE0's 36 and 13% too deep, and HISS's within 15%. HSE06's gap of amorphous InGaZnO₄ is 21% under measured ones, and DD-PBE0's and HISS's are 8 to 9% over.", "cell": {"name": "cell 1", "atoms": "In28 Ga14 Zn28 O91", "side_Å": 12.74, "film's_density_g/cm³": 6.03, "defects_per_cm³": "5e+20"}, "table_in_r²SCAN": {"columns": "the O that was taken out and its metals; after a plain relaxation, the O whose place is vacant, the furthest move of an atom in Å and the energy; and the energy of the lowest minimum that was found with the first O's place vacant. Energies are in eV, over the table's lowest.", "rows": ["70 InZn2 125 2.9 1.67 2.55", "71 In3Zn 71 0.7 3.38 3.24", "72 InGaZn2 72 1.1 1.41 1.04", "73 InGaZn 73 0.5 2.30 2.30", "74 InGa2Zn 141 2.5 1.20 3.12", "75 In3 75 0.7 2.79 2.69", "76 In2Zn2 76 0.7 2.30 2.29", "77 In3 77 0.4 2.41 2.41", "78 In3Zn 78 1.1 1.97 1.58", "79 In2Ga2 79 0.6 1.03 1.02", "80 In2Zn2 145 2.6 1.24 none", "81 InGaZn2 81 0.7 2.73 2.73", "82 In2Zn 82 0.6 1.61 1.02", "83 In2Zn 83 0.8 1.99 1.99", "84 InZn3 143 2.9 1.00 3.23", "85 GaZn3 85 1.0 0.66 0.66", "86 In2Zn2 86 1.0 2.25 2.25", "87 In2GaZn 87 1.2 2.26 2.26", "88 In2GaZn 88 0.7 1.42 1.20", "89 InZn3 89 0.9 2.04 1.92", "90 In2GaZn 126 2.8 1.13 2.50", "91 In2Zn2 91 1.4 1.09 0.55", "92 In3Zn 92 0.6 2.46 2.37", "93 In3Zn 122 1.5 0.91 0.66", "94 InGaZn2 124 1.5 1.70 none", "95 In3 95 0.6 1.86 1.75", "96 InGaZn 96 1.1 2.58 2.58", "97 In2Zn 97 1.2 2.39 2.19", "98 In2Zn2 98 1.0 0.42 0.00", "99 InGaZn 99 1.0 2.22 0.86", "100 InGaZn 140 1.7 1.09 2.38", "101 In2GaZn 101 0.8 1.59 1.23", "102 In2Zn2 102 0.7 2.32 2.32", "103 Ga2Zn 103 0.9 1.87 1.87", "104 In2Ga2 104 0.7 1.53 1.43", "105 In2Zn 105 1.3 1.61 1.61", "106 In3Zn 106 0.8 1.83 1.36", "107 In2Zn2 107 0.7 2.13 2.13", "108 Ga2Zn 108 0.6 3.49 3.21", "109 InZn3 109 1.4 1.85 1.72", "110 In2GaZn 110 0.8 1.26 1.26", "111 GaZn3 111 1.0 2.58 2.58", "112 InGaZn 149 2.8 0.93 1.97", "113 InGaZn 141 2.8 1.20 2.50", "114 GaZn3 114 0.8 2.08 2.07", "115 InGaZn 115 0.8 1.90 1.90", "116 InGa2 116 1.1 2.31 1.95", "117 In2GaZn 117 1.7 2.28 2.14", "118 Ga2Zn 118 0.9 2.74 1.91", "119 In2Zn 119 1.1 1.42 0.71", "120 In2Zn 72 2.7 1.52 none", "121 In2GaZn 121 0.7 1.27 1.27", "122 InZn3 122 1.4 1.20 0.91", "123 In4 123 0.9 1.65 1.63", "124 In3Zn 124 0.7 1.51 1.39", "125 InZn3 125 0.7 1.67 1.65", "126 In2Ga2 126 0.9 1.13 1.13", "127 In3Zn 127 0.6 1.21 0.78", "128 In2Zn2 124 2.2 1.50 none", "129 Ga2Zn 129 1.0 2.66 2.66", "130 InGaZn2 130 1.1 1.50 1.04", "131 InZn3 131 1.9 2.36 2.25", "132 In2Ga 85 2.1 0.66 1.55", "133 InGaZn 133 1.0 2.25 1.89", "134 In2Zn2 134 0.7 2.62 2.62", "135 InGaZn2 135 0.9 2.26 2.26", "136 In3 136 0.7 2.60 1.86", "137 In3Ga 104 1.6 1.43 1.72", "138 Ga2Zn 138 1.2 1.88 1.87", "139 In2Zn2 139 1.0 2.95 2.95", "140 In2Zn 140 0.9 1.75 0.72", "141 InGaZn 141 1.0 1.09 0.84", "142 Ga2Zn2 99 2.5 2.03 2.19", "143 InGa2 143 0.9 0.92 0.92", "144 In3Zn 144 0.5 2.45 2.45", "145 In2Zn 145 0.5 1.24 1.05", "146 In2Zn 146 0.6 3.19 2.89", "147 In2GaZn 147 0.9 2.68 2.54", "148 Ga2Zn 148 1.2 1.85 1.85", "149 GaZn3 149 0.7 0.69 0.57", "150 In2Zn2 150 0.6 3.34 3.34", "151 In2Ga 79 1.8 1.31 2.95", "152 In4 152 0.8 2.43 2.43", "153 InGaZn 126 2.9 1.13 3.28", "155 In2Zn2 155 1.2 2.68 2.68", "156 InGaZn 156 0.8 3.46 3.33", "157 In3Ga 149 2.2 0.57 1.22", "158 In2Zn2 158 0.8 2.44 2.44", "159 InGaZn2 159 1.1 1.96 1.64", "160 In2Zn 160 0.7 2.34 2.34"], "after_a_plain_relaxation": {"mean_eV": 1.86, "standard_deviation_eV": 0.7, "mean_by_metals_eV": {"In2Ga2": "1.23 at 3 sites", "GaZn3": "1.50 at 4 sites", "InZn3": "1.69 at 6 sites", "In2GaZn": "1.74 at 8 sites", "InGaZn": "1.83 at 11 sites", "In2Zn": "1.91 at 10 sites", "InGaZn2": "1.93 at 6 sites", "In3Zn": "1.97 at 8 sites", "In2Zn2": "2.10 at 13 sites", "Ga2Zn": "2.41 at 6 sites", "In3": "2.42 at 4 sites"}}}, "O_whose_plain_relaxation_failed_or_spanned_the_cell": {"Ga2Zn": 1}, "cell's_gap_eV": {"r²SCAN": 1.28, "HSE06": 2.4, "DD-PBE0": 3.24, "HISS": 3.3, "HSE06, relaxed": 2.45}, "lowest_at_charge_+2": [{"site": "O 98 (In2Zn2)", "film's_change": {"furthest_move": "Zn by 2.50 Å", "move_over_0.5_Å": "6 Zn, 4 In, 2 Ga and 12 O", "bonds_broken": "6 In–O, 4 Ga–O and 9 Zn–O", "bonds_made": "8 In–O, 2 Ga–O and 10 Zn–O"}, "atoms_within_3.5_Å_xyz": "O -1.30 0.56 -1.61; In -1.05 -1.51 -1.48; Zn -1.10 -1.20 1.89; O -1.68 0.57 1.76; O -0.57 -2.51 0.36; In -2.00 1.70 -0.04; O 0.79 -1.06 2.45; O 2.43 -1.39 -0.46; O 1.85 2.05 -0.84; Zn 2.86 0.58 -0.20; Ga 1.57 0.66 2.58; In 1.47 -2.56 1.09; O 0.78 2.30 2.20", "formation_energy_eV": {"r²SCAN": 1.17}, "notes": ["The site and the change that are given are counted from the first film, by which this form spans the cell. It lies nearer to a film that has itself relaxed, in which it's the vacancy of an O on In2Zn, 1.1 Å from that site, and moves 3 atoms by over 0.5 Å. It was kept after the search had ended, so no hop from it or neutral form about it was tried, and the barrier and D take the search's way across, which wasn't sought in its own film.", "In r²SCAN at the search's settings it lies 0.34 eV (22% of the long-range barrier) under the lowest site that the search kept. Relaxed again in a cell four times as large, where its form may change, it falls by 0.01 eV (0%) against plain vacancies, which isn't included.", "Its own film has gained 0.50 eV in the search's r²SCAN, and at the higher cutoffs 0.49 eV in r²SCAN, 0.36 eV in HSE06, 0.35 eV in DD-PBE0 and 0.23 eV in HISS. Each method had its own gain added back, with HSE06's for relaxed HSE06. A further 0.10 eV was added in every method, for a lower film that its own or another minimum's test found. For D that gain is a free energy, with both films' vibrations, and is never under zero. The search's own sites lack those corrections, so their shares of the time don't quite compare, and for D at the edge the neutral form has the vibrations of the lowest of them."]}, {"site": "O 98 (In2Zn2)", "film's_change": {"furthest_move": "Zn by 1.01 Å", "move_over_0.5_Å": "3 Zn and 2 O", "bonds_broken": "1 Ga–O and 2 Zn–O", "bonds_made": "5 Zn–O"}, "formation_energy_eV": {"r²SCAN": 1.52, "HSE06": 1.72, "DD-PBE0": 2.46, "HISS": 2.72, "HSE06, relaxed": 1.77}}], "lowest_at_charge_0,_from_211_starts": [{"site": "O 146 (In2Zn)", "trapped_electrons": {"of_the_highest_filled_level": "In with 3 O has 24% (and gains 0.75 e), Zn with 3 O has 18% (and gains 0.36 e)", "closest_of_those_metals": "In–Zn at 2.61 Å, against 3.15 in the perfect film"}, "film's_change": {"furthest_move": "In by 0.42 Å"}, "formation_energy_eV": {"r²SCAN": 2.83, "HSE06": 2.65, "DD-PBE0": 2.69, "HISS": 3.07, "HSE06, relaxed": 2.65}}, {"site": "O 112 (InGaZn)", "trapped_electrons": {"of_the_highest_filled_level": "In with 3 O has 31% (and gains 0.92 e), Zn with 4 O has 8% (and gains 0.10 e)", "closest_of_those_metals": "In–Zn at 2.98 Å, against 3.87 in the perfect film"}, "film's_change": {"furthest_move": "O by 1.17 Å", "move_over_0.5_Å": "5 O, 1 In and 1 Ga", "bonds_broken": "4 In–O, 1 Ga–O and 2 Zn–O", "bonds_made": "1 In–O, 1 Ga–O and 2 Zn–O"}, "formation_energy_eV": {"r²SCAN": 2.8, "HSE06": 2.53, "DD-PBE0": 2.57, "HISS": 2.91, "HSE06, relaxed": 2.53}}], "level_(+2/0)_from_the_conduction_edge_eV": {"r²SCAN": 0.82, "HSE06": 0.62, "DD-PBE0": 0.28, "HISS": 0.38, "HSE06, relaxed": 0.59}, "methods_agree_on_its_sign": true, "notes": ["The defect was undone at 53 minima of charge +2, and gains of up to 0.59 eV were added back at 55 of all 540."], "run_times": ["rough r²SCAN relaxations of a search, in our DFT code, 110 runs (160 to 161 atoms): 8 to 65 s each on one H200.", "rough r²SCAN relaxations of a search, in our DFT code, 6 runs (160 atoms): 33 to 53 s each on one H100.", "relaxations with a learned potential, and not DFT, 2 runs (160 atoms): 65 to 73 s each on one shared H100.", "anneals by molecular dynamics, and relaxations with a learned potential, and not DFT, 2 runs (160 atoms): 299 to 348 s each on one shared H100.", "r²SCAN single points at the search's sites, with the search for lower states, in our DFT code, 6 runs (160 atoms): 75 to 125 s each on one H200.", "r²SCAN single points at the search's sites, with the search for lower states, in our DFT code (160 atoms): 11 s on one H100.", "r²SCAN relaxation and single point, in our DFT code, 12 runs (160 to 161 atoms): 13 to 20 s each on one H200.", "single points in HSE06, DD-PBE0, HISS, with the search for lower states, in our DFT code, 3 runs (160 to 161 atoms): 38 to 47 s each on one H100.", "HSE06 relaxation and single point, in our DFT code, 12 runs (160 to 161 atoms): 20 to 29 s each on one H200.", "single points in HSE06, DD-PBE0, HISS, with the search for lower states, in our DFT code, 16 runs (160 to 161 atoms): 37 to 58 s each on one H200.", "single points in r²SCAN, HSE06, DD-PBE0, HISS, with the search for lower states, in our DFT code (161 atoms): 134 s on one H200.", "single points in HSE06, with the search for lower states, in our DFT code (161 atoms): 34 s on one H200.", "the whole cell's rough r²SCAN force constants, by finite differences, in our DFT code, 14 runs (160 atoms): 106 to 166 s each on one H200.", "r²SCAN saddle search and single point, in our DFT code, 5 runs (160 atoms): 12 to 19 s each on one H200.", "HSE06 saddle search and single point, in our DFT code, 5 runs (160 atoms): 29 to 32 s each on one H200.", "the molecule O₂ in each method, in our DFT code (2 atoms): 48 s on one H200.", "r²SCAN relaxation and single point, in our DFT code, 2 runs (160 to 161 atoms): 248 to 461 s each on 8 vCPUs (Intel Xeon).", "HSE06 relaxation and single point, in our DFT code (160 atoms): 33 s on one H100.", "the whole cell's rough r²SCAN force constants, by finite differences, in our DFT code, 3 runs (160 to 161 atoms): 117 to 144 s each on one H100."]}